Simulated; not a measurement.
{"formula": "LaCoNiAs2", "space_group": "P4/nmm", "property": "plasma frequency and Fermi velocity", "method": {"name": "r²SCAN", "program": "The DFT code and BoltzTraP2 26.3.1", "known_error": "In our tests on 28 metals, its plasma frequencies missed the measured ones by 13% in the median and were mostly too high, most of all in the magnets Fe and FeSn, at 1.7 and 2.6 times the measured."}, "notes": ["BoltzTraP2 interpolated the bands from 765 irreducible k-points. The sums over the Fermi surface are at 300 K, without spin–orbit coupling. The plasma frequency is Drude's, unscreened. All electrons are taken to have one mean free path λ, which isn't calculated. Correlations that make electrons heavier are left out.", "These are the figures of the magnetic order that is given, and can change much with that order.", "The remaining notes are on the crystal's structure and ground state.", "r²SCAN puts the magnetic metals Cr, Fe and Co too low in energy beside many of their compounds, so one that has been made can seem unstable, most of all where that element is among its competing phases.", "r²SCAN can give a metal moments that are too large, or that the real one lacks, and can choose the wrong order."], "caution": "The crystal's structure or ground state is in some doubt; see the notes after the results.", "structure": {"origin_choice": 2, "cell": {"a": 4.23, "c": 9.474}, "sites": [["La", "2c", 0.25, 0.25, 0.2466], ["Co", "2a", 0.75, 0.25, 0], ["Ni", "2c", 0.25, 0.25, 0.6153], ["As", "2b", 0.75, 0.25, 0.5], ["As", "2c", 0.25, 0.25, 0.8747]], "relaxed_in": "r²SCAN", "starting_structure": "a calculated one from the Open Quantum Materials Database"}, "values": {"plasma_frequency_eV": 3.59, "rms_fermi_velocity_1e5_m_per_s": 3.83, "resistivity_times_mean_free_path_1e-16_ohm_m2": 16.8, "lowest_plasma_frequency_eV": 2.61, "highest_plasma_frequency_eV": 3.99, "resistivity_times_mean_free_path_along_best_axis_1e-16_ohm_m2": 14.1, "resistivity_times_mean_free_path_along_worst_axis_1e-16_ohm_m2": 27.2, "spin_polarisation_of_current_percent": 12}, "ground_state": {"method": "r²SCAN", "program": "dft", "energy_above_hull_meV_per_atom": 44, "magnetic_order": "ferromagnetic", "kind_of_order_is_decided_in_this_method": false}, "notes_on_the_results": {"notes": ["The plasma frequency is 3.99 eV in the ab plane and 2.61 along c, with a root mean square of 3.59.", "The resistivity times λ is 14.1 × 10⁻¹⁶ Ω m² in the ab plane and 27.2 along c, with a harmonic mean of 16.8.", "The mean plasma frequency is 2.68 eV for the majority spin and 2.39 eV for the minority spin, which add in squares. In these sums the two spins have 0.18 and 0.39 states per eV and atom, with root-mean-square velocities of 5.13 and 3.07 × 10⁵ m/s. With one relaxation time, the current's spin polarisation is 12%, in favour of the majority spin.", "The remaining notes are on the crystal's structure and ground state.", "The magnetic order is undecided, since the lowest states are too close to rank with confidence."]}, "run_times": {"this_property": ["r²SCAN single point with band energies, 8 runs (10 atoms, 576 k-points, spin-polarised): from 16 s (bands at 56 k-points) to 42 s (bands at 382 k-points) on 16 vCPUs (AMD EPYC), summing to 4.3 min.", "BoltzTraP2, band interpolation and Boltzmann transport, 4 runs (10 atoms, 14 bands): from 7 s (56 irreducible k-points) to 13 s (765 irreducible k-points) on 4 vCPUs (AMD EPYC), summing to 35 s.", "Together these used 71 vCPU-minutes."]}}